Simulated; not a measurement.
{"formula": "Bi4Si3O12", "space_group": "I-43d", "property": "relaxed structure and ground state", "method": {"name": "RPBE", "program": "dft", "in_general": "The crystal is relaxed with density functional theory in a plane-wave PAW code, using RPBE, a GGA functional, with spin. DFT starts from a learned potential's guess (PET-MAD or PET-OMat) where that lies near the starting structure, and from the starting structure too where the guess goes far. A few collinear magnetic orders are tried wherever a moment survives, and the relaxation keeps the starting symmetry unless such an order lowers it. All this is at 0 K, for perfectly ordered crystals, without zero-point energy, spin–orbit coupling, a Hubbard U or long-range dispersion forces.", "caveats": ["Spin–orbit coupling, which is left out, may narrow this gap. In our tests on 266 insulators with bismuth, pooled over methods from PBE and r²SCAN to hybrids and G₀W₀, it took 0.45 eV off the gap in the median, and up to 1.7."]}, "values": {"volume_Å3_per_atom": 15.82, "density_g_per_cm3": 6.14, "formation_energy_eV_per_atom": -1.86, "band_gap_eV": 3.92, "least_direct_gap_eV": 4.02, "magnetic_order": "none"}, "structure": {"cell": {"a": 10.634}, "sites": [["Bi", "16c", 0.0903, 0.0903, 0.0903], ["Si", "12a", 0.375, 0, 0.25], ["O", "48e", 0.04, 0.1163, 0.6906]], "relaxed_in": "RPBE", "starting_structure": "a measured one from the Crystallography Open Database", "before_relaxation": {"space_group": "I-43d", "cell": {"a": 10.287}, "sites": [["Bi", "16c", 0.0849, 0.0849, 0.0849], ["Si", "12a", 0.375, 0, 0.25], ["O", "48e", 0.0389, 0.119, 0.691]]}}, "measured": ["Measured at an unlisted temperature: a = 10.287 Å (Zeitschrift für Kristallographie 212, 48, 1997; COD 9011510). The relaxed volume is 10.5% larger. In the measured cell, the relaxed fractional coordinates put every atom within 0.10 Å of its measured place."], "notes_on_the_results": {"notes": ["Relaxed Bi₄Si₃O₁₂: space group I-43d, 38 atoms in the primitive cell, 15.82 Å³ per atom, 6.14 g/cm³", "Neighbours: Bi has 6 O (3 at 2.20 and 3 at 2.72 Å) [BiO₃ trigonal pyramid]. Si has 4 O at 1.66 Å [SiO₄ tetrahedron, angles 107 to 114°]. O has 1 Si at 1.66 Å and 2 Bi at 2.20 and 2.72 Å. The shortest Bi–Si distance is 3.60 Å and Bi–Bi 3.90 Å.", "Formation energy: −1.860 eV per atom, from rhombohedral Bi (space group R-3m), Si (space group Fd-3m) and O₂ molecules.", "Magnetism: no moments survive from a start with parallel spins.", "Band gap (RPBE): 3.92 eV, indirect, from H to a point near k = (0.5, 0, 0). At their nearest, the two edges' k-points lie 0.30 Å⁻¹ apart. The least direct gap is 4.02 eV, at a point near k = (0.67, 0, 0). Spin–orbit coupling, which is left out, may narrow this gap. In our tests on 266 insulators with bismuth, pooled over methods from PBE and r²SCAN to hybrids and G₀W₀, it took 0.45 eV off the gap in the median, and up to 1.7. Here k is in the reciprocal axes of the conventional cell."]}, "run_times": {"this_calculation": ["The learned potential PET-MAD, first guess at the structure, which DFT may not use (38 atoms): 10 s on 4 vCPUs (AMD EPYC).", "RPBE single point, 2 runs (38 atoms): 18 s (4×4×4 k-mesh) and 37 s (3×3×3 k-mesh, spin-polarised) on 4 vCPUs (AMD EPYC).", "RPBE relaxation (38 atoms, 3×3×3 k-mesh, 7 steps): 99 s on 4 vCPUs (AMD EPYC).", "RPBE single point with band energies, 3 runs (38 atoms, 3×3×3 k-mesh): from 17 s (bands at 23 k-points) to 44 s (bands at 29 k-points) on 16 vCPUs, summing to 81 s.", "Together these used 33 vCPU-minutes."]}}